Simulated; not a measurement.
{"formula": "BaPtGa", "space_group": "P2_13", "property": "relaxed structure and formation energy", "method": {"name": "r²SCAN", "program": "our DFT code", "known_error": "On alloys and other crystals with few anions or none in our tests, it missed measured formation enthalpies by 0.05 eV per atom and volumes by 1.5% on average. Its competing phases and elements may have used any of our builds. Put on one zero, their energies agreed within 0.13 meV per atom in nine of ten, but about one magnetic run in fifty ended in another state."}, "notes": ["A learned potential took the relaxation's first steps, and DFT finished it. No distortion of lower symmetry was looked for, except any that an order of spins or orbitals brings, so the crystal may be unstable against one.", "The values with spin–orbit coupling rest on a further run, with no atom moved. All the others leave it out. In our tests on six compounds, our DFT code and VASP differed by 0.01 eV per atom on average in the coupling's effect on the formation energy.", "The hull is built from a list of measured and predicted phases of these elements, in the same method. Most of those were relaxed by a learned potential and then loosely by DFT, which in a few left the potential's cell as it was.", "In our tests the cohesive energies of 22 transition metals missed by 0.4 eV per atom on average, and a compound carries its elements' errors in proportion.", "The states at the Fermi level are averaged over about 0.1 eV.", "The formation energy is relative to bcc Ba, fcc Pt and α-Ga."], "structure": {"cell": {"a": 6.873}, "sites": [["Ba", "4a", 0.0954, 0.0954, 0.0954], ["Pt", "4a", 0.8338, 0.8338, 0.8338], ["Ga", "4a", 0.4006, 0.4006, 0.4006]], "relaxed_in": "r²SCAN", "before_relaxation": {"source": "a calculated one, made by putting other elements into a structure from the Materials Project or the Crystallography Open Database and relaxing it with the learned potential PET-OMat", "space_group": "P2_13", "cell": {"a": 6.928}, "sites": [["Ba", "4a", 0.099, 0.099, 0.099], ["Pt", "4a", 0.8333, 0.8333, 0.8333], ["Ga", "4a", 0.3999, 0.3999, 0.3999]]}}, "values": {"formation_energy_eV_per_atom": -0.921, "energy_above_hull_meV_per_atom": 0, "cohesive_energy_eV_per_atom": 4.44, "band_gap_eV": 0.0, "states_at_fermi_level_per_eV_per_atom": 0.62, "unenhanced_sommerfeld_coefficient_mJ_per_K2_per_mol_of_atoms": 1.46, "density_g_per_cm3": 8.23, "volume_Å3_per_atom": 27.06, "magnetic_order": "none", "formation_energy_with_spin_orbit_eV_per_atom": -0.897, "band_gap_with_spin_orbit_eV": 0.0, "states_at_fermi_level_with_spin_orbit_per_eV_per_atom": 0.62, "dimensions_of_bonding": 3, "is_polar": false, "nearest_neighbours_Å": {"Pt–Ga": 2.48, "Ba–Pt": 3.11}, "neighbours": {"Ba": "4 Pt (1 at 3.11 and 3 at 3.41 Å) and 7 Ga (1 at 3.63, 3 at 3.66 and 3 at 3.71 Å)", "Pt": "3 Ga at 2.48 Å and 4 Ba (1 at 3.11 and 3 at 3.41 Å)", "Ga": "3 Pt at 2.48 Å and 7 Ba (1 at 3.63, 3 at 3.66 and 3 at 3.71 Å)"}, "lowest_mixture_of_other_formulas": [{"formula": "BaPt2Ga2", "space_group": "P2_1/c", "share_of_atoms": 0.556, "formation_energy_eV_per_atom": -0.92, "structure_is_from": "the Materials Project"}, {"formula": "Ba2PtGa", "space_group": "R3m", "share_of_atoms": 0.444, "formation_energy_eV_per_atom": -0.713, "structure_is_from": "Alexandria"}], "energy_above_that_mixture_meV_per_atom": -93}, "notes_on_the_results": {"notes": ["Another structure of this formula, one built by analogy with a form of CaPtGa, in space group Pnma, lies 120 meV per atom above the crystal.", "The relaxed crystal is itself among the listed phases, one from OQMD.", "No lower state came from starting with parallel spins."]}, "run_times": {"relaxation_and_ground_state": ["The learned potential PET-MAD, first guess at the structure, which DFT may not use (12 atoms): 15 s on 4 vCPUs (Intel Xeon).", "Our DFT code, r²SCAN single point, 5 runs (12 atoms): from 9 s (5×5×5 k-mesh, light settings) to 20 s (250 k-points) on 4 vCPUs (AMD EPYC), summing to 82 s.", "Our DFT code, r²SCAN relaxation (12 atoms, 128 k-points, 6 steps): 12 s on 16 vCPUs (AMD EPYC).", "Our DFT code, r²SCAN single point with band energies (12 atoms, 128 k-points, bands at 58 k-points): 14 s on 16 vCPUs (AMD EPYC).", "Our DFT code, r²SCAN single point with density of states (12 atoms, 54 k-points, 432-point k-mesh for the density of states): 23 s on 4 vCPUs (AMD EPYC).", "Our DFT code, r²SCAN+SOC single point with density of states (12 atoms, 54 k-points, 432-point k-mesh for the density of states): 24 s on 16 vCPUs (AMD EPYC).", "Together these used 21 vCPU-minutes."]}}